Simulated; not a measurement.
{"formula": "C4H10ClNO3", "space_group": "P2_1", "property": "Bader charges", "method": {"name": "r²SCAN+rVV10, with Bader's analysis of the density", "program": "our DFT code", "known_error": "In our tests on over 100 crystals, our DFT code's and VASP's mean charges of an element differed by 0.01 e in the median, and by about 0.3 e at most, in perchlorates, where our DFT code's match a calculation with all the electrons."}, "notes": ["Sites are numbered by element in the order of the structure's list, and are given only where an element's atoms differ by 0.05 e or more.", "A Bader charge is not an oxidation state: in a salt it's usually smaller, and in an alloy it also counts how the atoms share the space.", "Our own script averages the atoms' charges, and gives any maximum of the density on a bond between two like atoms of a non-metal or metalloid to those atoms.", "The remaining notes are on the crystal's structure and ground state.", "In a crystal of molecules, the gap in r²SCAN+rVV10 was typically 35 to 45% narrower than by G₀W₀ in our tests."], "values": {"mean_charges_e": {"C": 0.73, "H": 0.25, "O": -1.19, "N": -1.15, "Cl": -0.75}, "charges_of_unlike_sites_e": {"C1": 0.3, "C2": 1.69, "C3": 0.4, "C4": 0.53, "H1": 0.13, "H2": 0.07, "H3": 0.49, "H4": 0.08, "H5": 0.49, "H6": 0.06, "H7": 0.04, "H8": 0.6, "H9": 0.49, "H10": 0.07, "O1": -1.16, "O2": -1.22, "O3": -1.18}, "mean_basin_volumes_Å3": {"C": 7.1, "H": 4.9, "O": 16.7, "N": 13.0, "Cl": 36.2}}, "structure": {"cell": {"a": 5.193, "b": 6.337, "c": 11.38, "beta": 88.35}, "sites": [["C", "2a", 0.1765, 0, 0.2343], ["C", "2a", 0.2384, 0.1165, 0.3467], ["C", "2a", 0.2591, 0.0958, 0.5515], ["C", "2a", 0.3088, 0.7879, 0.2224], ["H", "2a", 0.0326, 0.4781, 0.7678], ["H", "2a", 0.1384, 0.2349, 0.563], ["H", "2a", 0.1237, 0.2616, 0.1282], ["H", "2a", 0.2174, 0.9781, 0.6187], ["H", "2a", 0.2531, 0.0566, 0.0558], ["H", "2a", 0.2447, 0.6855, 0.2949], ["H", "2a", 0.2523, 0.7139, 0.1399], ["H", "2a", 0.3399, 0.1958, 0.808], ["H", "2a", 0.4362, 0.2029, 0.1445], ["H", "2a", 0.4614, 0.1399, 0.5515], ["O", "2a", 0.2034, 0.995, 0.4406], ["O", "2a", 0.3073, 0.2988, 0.3483], ["O", "2a", 0.4219, 0.3246, 0.7774], ["N", "2a", 0.255, 0.139, 0.1348], ["Cl", "2a", 0.2299, 0.9122, 0.8899]], "relaxed_in": "r²SCAN+rVV10", "starting_structure": "a measured one from the Crystallography Open Database"}, "ground_state": {"method": "r²SCAN+rVV10", "program": "our DFT code", "energy_above_hull_meV_per_atom": 181, "magnetic_order": "none"}, "notes_on_the_results": {"notes": ["The basins leave out 6% of the cell, where the density is under 0.001 electrons per bohr³."]}, "run_times": {"this_property": ["Our DFT code, r²SCAN+rVV10 single point with Bader charges (38 atoms, 108 k-points): 23 s on 16 vCPUs (AMD EPYC)."]}}